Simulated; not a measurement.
{"conductor": "TaN (WC type)", "space_group": "P-6m2 (187)", "shape": "a free-standing wire along [0001]", "atoms_in_the_bare_cut's_repeat": "Ta12N12", "nominal_diameter_nm_at_r²SCAN's_lattice": 1.07, "series": ["The wires of TaN (WC type) along [0001]", "Conductors' bare wires of about 1.25 nm in diameter"], "about": "The ballistic conductance counts the channels that are open along the current, with the atoms at rest. It's the most that this perfect periodic structure could pass, with ideal contacts, and isn't a resistivity: a real line conducts far less once it's longer than a mean free path, and roughness can scatter its surface's states most.", "method": "Plane-wave PAW DFT in VASP, in r²SCAN, PBEsol, RPBE and PBEsol+SOC, at 450 eV, with the datasets N and Ta_pv, about 11 Å of vacuum and no dipole correction. The structure is r²SCAN's, and in PBEsol and RPBE it's scaled evenly to that method's own bulk volume, without being relaxed again. PBEsol+SOC adds spin–orbit coupling to PBEsol's converged potential, without further self-consistency. The self-consistent run, which gives the work function, has a Gaussian smearing of 0.06 eV, and k-points that span 60 Å or more. In its fixed potential we took the bands and their slopes at 91 k-points in r²SCAN, on a mesh that is 4 times as fine near the Fermi level. Our own script then continued each level linearly across its cell of that mesh, found the chemical potential at 300 K, and averaged the number of open channels over the electrons' energies. The bulk's values are calculated likewise, along the same direction. The nominal diameter and cross-section are those of a cylinder that holds the conductor's atoms at the bulk's mean volume for an atom. The excess energy is at 0 K, over as much of the bulk crystal as its atoms make. 1 fΩ m² is 10⁻¹⁵ Ω m², and one quantum is 77.5 µS.", "structure_found_by": "Of the round cuts of about this diameter through the crystal, we took the one that breaks the fewest bonds for its girth and keeps near the formula, by a count of bonds and not by DFT. It keeps r²SCAN's bulk lattice along its axis, in the shortest repeat. PBEsol relaxed all its atoms, both as cut and from a shaken start with no symmetry. The shaken one ended no lower, to within 8 meV, so r²SCAN then relaxed the other. Longer repeats and other packings weren't searched, so it needn't be the lowest form, and a real wire might reconstruct or break up. r²SCAN's relaxation has 0.1 eV of smearing, and k-points that span 40 Å or more. With those it also tried a start with parallel moments and one with mixed signs. The cell is 0.199 eV lower with moments, so it was relaxed again with them, and the other methods start from those. Each method's final run also started from larger moments, whose state is taken, with no further relaxation, if it's over 3 meV lower. r²SCAN was also searched again with its final run's settings, from parallel and mixed moments, and the lowest settled state is taken if it's over 3 meV lower, in that method alone and with no further relaxation. Another magnetic order may be lower still.", "tests": "Our sums gave free electrons' exact conductance within 1% in one, two and three dimensions, but they can miscount at a node or a small gap, usually upwards, unless the mesh there is very fine. Several metals' bulk conductances are within about 1% of those that a second code, our DFT code, gave by another method, and CoSi's and CuAl2's within 3%. A finer mesh moved most tested bulks' by at most about 1%. In six wires, of Cu, Ru, Mo, NiAl, CoSi and NbAs, a cutoff of 600 eV, 5 Å more vacuum or denser k-points in the self-consistent run moved r²SCAN's conductance by at most 1.3%, its excess energy by 0.2% and its work function by 0.09 eV (2%). Two other settings matter more. ", "lab_check": "The conductance hasn't been checked against measurements. The work functions missed our check, on 24 clean faces of ten elements, in films of 1.5 nm or more, against Derry, Kern and Worth's recommended values (as arXiv:1902.07811 quotes them). On average r²SCAN's were 0.28 eV (5.9%) off, PBEsol's 0.20 eV (4.2%) and RPBE's 0.41 eV (8.7%), mostly too low, where our mark was 5%. Their changes between faces were 38 to 43% off, against a mark of 35%, though about 89% had the right sign.", "doubts": ["Some of these results are doubtful; see the notes after them."], "results": {"r²SCAN": {"ballistic_conductance_along": {"[0001]": {"in_quanta_of_2e2_over_h": 5.61, "per_area_of_the_cross_section_per_fOhm_m2": 0.485, "the_bulk's_per_fOhm_m2": 0.0236, "over_the_bulk's": 20.5, "quanta_with_the_chemical_potential_shifted_by_eV": {"-0.2": 5.86, "-0.1": 5.42, "+0.1": 5.72, "+0.2": 6.82}, "percent_in_the_up_spin": 50, "conductivity_over_the_bulk's_if_all_states_had_one_lifetime": 25.4}}, "density_of_states_at_the_chemical_potential_per_eV_and_atom_of_the_conductor": 0.279, "the_bulk's_density_of_states": 0.0277, "work_function_eV": 4.39, "excess_energy_eV_per_atom": 0.707, "excess_energy_per_nominal_surface_J_m2": 2.81, "moments_in_the_atoms'_spheres_muB": {"least": -0.44, "most": 0.44, "sum": 0.0}}, "PBEsol": {"lengths_scaled_by": 0.9952, "ballistic_conductance_along": {"[0001]": {"in_quanta_of_2e2_over_h": 8.24, "per_area_of_the_cross_section_per_fOhm_m2": 0.719, "the_bulk's_per_fOhm_m2": 0.032, "over_the_bulk's": 22.5, "quanta_with_the_chemical_potential_shifted_by_eV": {"-0.2": 8.81, "-0.1": 9.67, "+0.1": 9.55, "+0.2": 8.59}, "conductivity_over_the_bulk's_if_all_states_had_one_lifetime": 26.3}}, "density_of_states_at_the_chemical_potential_per_eV_and_atom_of_the_conductor": 0.338, "the_bulk's_density_of_states": 0.0345, "work_function_eV": 4.71, "excess_energy_eV_per_atom": 0.724, "excess_energy_per_nominal_surface_J_m2": 2.9, "moments_in_the_atoms'_spheres_muB": "none"}, "RPBE": {"lengths_scaled_by": 1.0087, "ballistic_conductance_along": {"[0001]": {"in_quanta_of_2e2_over_h": 8.24, "per_area_of_the_cross_section_per_fOhm_m2": 0.7, "the_bulk's_per_fOhm_m2": 0.028, "over_the_bulk's": 25.0, "quanta_with_the_chemical_potential_shifted_by_eV": {"-0.2": 7.74, "-0.1": 10.1, "+0.1": 9.34, "+0.2": 8.63}, "percent_in_the_up_spin": 50, "conductivity_over_the_bulk's_if_all_states_had_one_lifetime": 29.4}}, "density_of_states_at_the_chemical_potential_per_eV_and_atom_of_the_conductor": 0.366, "the_bulk's_density_of_states": 0.034, "work_function_eV": 4.52, "excess_energy_eV_per_atom": 0.597, "excess_energy_per_nominal_surface_J_m2": 2.33, "moments_in_the_atoms'_spheres_muB": {"least": -0.08, "most": 0.08, "sum": 0.0}, "another_state_of_the_spins": {"from": "larger starting moments", "the_cell's_energy_over_the_state_above_eV": 0.007, "moments_muB": {"least": -0.29, "most": 0.3, "sum": 0.0}}}, "PBEsol+SOC": {"lengths_scaled_by": 0.9952, "ballistic_conductance_along": {"[0001]": {"in_quanta_of_2e2_over_h": 9.29, "per_area_of_the_cross_section_per_fOhm_m2": 0.81, "the_bulk's_per_fOhm_m2": 0.0149, "over_the_bulk's": 54.5, "quanta_with_the_chemical_potential_shifted_by_eV": {"-0.2": 6.83, "-0.1": 9.75, "+0.1": 7.46, "+0.2": 8.78}, "conductivity_over_the_bulk's_if_all_states_had_one_lifetime": 43.3}}, "density_of_states_at_the_chemical_potential_per_eV_and_atom_of_the_conductor": 0.635, "the_bulk's_density_of_states": 0.0251}}, "agreement_on_the_conductance_per_area": {"[0001]": {"range_across_methods_as_percent_of_their_mean": 48, "it_is": "above the bulk's in every method"}}, "inside_the_wire": {"about": "In r²SCAN. The shares of the conductance along [0001] weigh each state by its projections on the atoms' spheres, which favour d orbitals.", "a_bond_joins_atoms_of_the_ideal_cut_within_A": 2.67, "percent_of_the_bulk's_bonds_lost": 17, "mean_change_in_a_bond's_length_percent": -2.0, "widest_distance_across_between_nuclei_A": 8.7, "percent_of_atoms_that_lost_a_bond": 50, "percent_of_the_conductance_on_those": 73}, "structure_in_r²SCAN": {"repeat_A": [[2.8862, 0.0, 0.0]], "currents'_directions": {"[0001]": [1.0, 0.0, 0.0]}, "atoms_A": [["Ta", 0.0, 3.536, 7.816], ["N", 1.443, 5.0, 6.972], ["N", 1.443, 3.538, 9.504], ["Ta", 0.0, 6.462, 7.816], ["Ta", 0.0, 5.0, 10.35], ["N", 1.443, 6.461, 9.504], ["Ta", 0.0, 5.0, 5.236], ["N", 1.443, 2.063, 6.964], ["Ta", 0.0, 2.034, 10.373], ["N", 1.443, 7.938, 6.964], ["Ta", 0.0, 2.195, 5.305], ["N", 1.443, 3.52, 4.597], ["N", 1.443, 5.002, 12.054], ["Ta", 0.0, 0.691, 7.909], ["Ta", 0.0, 7.964, 10.371], ["N", 1.443, 6.48, 4.597], ["N", 1.443, 0.74, 9.41], ["Ta", 0.0, 7.805, 5.305], ["N", 1.443, 2.222, 11.973], ["Ta", 0.0, 9.307, 7.91], ["Ta", 0.0, 3.497, 12.768], ["N", 1.443, 9.259, 9.411], ["N", 1.443, 7.78, 11.973], ["Ta", 0.0, 6.505, 12.766]], "their_moments_muB": [0.0, 0.0, 0.0, 0.0, 0.0, 0.0, -0.05, 0.0, 0.05, 0.0, -0.44, -0.01, 0.0, 0.44, 0.0, -0.01, 0.01, -0.43, 0.01, 0.44, 0.43, 0.01, -0.01, -0.44]}, "notes_on_the_results": {"doubts": ["It has moments in r²SCAN, unlike the bulk in these runs. r²SCAN tends to overestimate a metal's moments, so they may be too large or spurious.", "The methods differ by over half on the largest moment, which is part of their spread.", "In RPBE two starts ended in different states of the spins. "]}, "run_times": ["r²SCAN relaxation of a bulk crystal, in VASP, 2 runs (2 atoms): 12 to 44 s each on 16 vCPUs (AMD EPYC, Intel Xeon).", "r²SCAN bands of a bulk crystal, in VASP (2 atoms): 494 s on 16 vCPUs (AMD EPYC).", "PBEsol relaxation of a bulk crystal, in VASP, 2 runs (2 atoms): 13 to 15 s each on 16 vCPUs (Intel Xeon).", "PBEsol bands of a bulk crystal, in VASP (2 atoms): 133 s on 16 vCPUs (Intel Xeon).", "RPBE relaxation of a bulk crystal, in VASP, 2 runs (2 atoms): 20 to 30 s each on 16 vCPUs (AMD EPYC).", "RPBE bands of a bulk crystal, in VASP (2 atoms): 160 s on 16 vCPUs (AMD EPYC).", "PBEsol bands with spin–orbit coupling of a bulk crystal, in VASP (2 atoms): 772 s on 16 vCPUs (AMD EPYC).", "PBEsol relaxation of a wire, in VASP, 2 runs (24 atoms): 377 to 471 s each on 32 vCPUs (AMD EPYC).", "r²SCAN relaxation of a wire, in VASP, 2 runs (24 atoms): 391 to 570 s each on 32 vCPUs (AMD EPYC, Intel Xeon).", "r²SCAN single point of a wire, in VASP, 5 runs (24 atoms): 430 to 4,442 s each on 32 vCPUs (AMD EPYC, Intel Xeon).", "r²SCAN relaxation of a wire, in VASP, which ended unfinished (24 atoms): 5,410 s on 32 vCPUs (Intel Xeon).", "r²SCAN bands of a wire, in VASP (24 atoms): 3,431 s on 32 vCPUs (AMD EPYC).", "r²SCAN single point of a bulk crystal, in VASP (2 atoms): 26 s on 16 vCPUs (AMD EPYC).", "PBEsol bands of a wire, in VASP (24 atoms): 1,262 s on 32 vCPUs (Intel Xeon).", "PBEsol single point of a wire, in VASP (24 atoms): 202 s on 32 vCPUs (Intel Xeon).", "PBEsol single point of a bulk crystal, in VASP (2 atoms): 10 s on 16 vCPUs (AMD EPYC).", "RPBE bands of a wire, in VASP (24 atoms): 1,497 s on 32 vCPUs (AMD EPYC).", "RPBE single point of a wire, in VASP (24 atoms): 989 s on 32 vCPUs (AMD EPYC).", "RPBE single point of a bulk crystal, in VASP (2 atoms): 18 s on 16 vCPUs (AMD EPYC).", "PBEsol bands with spin–orbit coupling of a wire, in VASP (24 atoms): 3,680 s on 32 vCPUs (AMD EPYC)."]}